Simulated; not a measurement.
{"material": "amorphous Si₀.₈Ti₀.₂O₁.₇₁N₀.₁₉ on 4H-SiC", "family": "amorphous insulators on GaN and silicon carbide", "design": {"channel": "4H-SiC", "host": "Si", "guest": "Ti", "share": 0.2, "nitrogen": 0.1}, "what": "one periodic stack of amorphous Si₀.₈Ti₀.₂O₁.₇₁N₀.₁₉ and 4H-SiC(0001), with two interfaces", "formula": "Ti7C120H24N8O70Si148", "method": "Quenched from the melt with the learned potential PET-MAD, and partly relaxed in r²SCAN with the channel's inner planes held. The barriers use this stack's line-up, HSE06 edges for the channel, and dielectric-dependent PBE0 edges for the vibrating glass. The channel is two mirrored halves, whose backs are capped with hydrogen and face each other across a gap.", "check_against_measurements": {"summary": "Barriers for holes were compared with 18 photoemission values from three groups, mostly of simple oxides on GaN. A change of insulator within one group's values was 0.63 eV off, against 1.03 eV for predicting no change, but among the metal oxides alone it was hardly better than predicting no change. Barriers for electrons failed the same check (1.6 eV off, no better than no change), and oxynitrides, the interface's own dipole and the other properties are unchecked.", "properties": {"barrier for holes": {"bar": "missed, with an error in a change of 0.63 eV, where 0.5 was allowed and predicting no change gives 1.03", "least_change_taken_as_resolved": "0.65 eV"}}, "failed": {"barrier for electrons": "an error in a change of 1.63 eV, against a bar of 0.50 and 1.60 for predicting no change"}}, "known_limit": "Against 12 measured cases on GaN and SiC, ten of this method's conduction edges were within about 0.8 eV, as often high as low. MgO's was about 3 eV too low, and that of an oxide of Al and Ti 1.5 eV too high. So a change in the barrier for electrons between insulators was no better than predicting none.", "caveats": ["By our own rule, a cell is partly crystallised if its cations' strongest Bragg peak is over half a perfect crystal's. Glassy ones have 0.15 to 0.4 of it, and some lie between.", "The hybrid's gaps of these glasses can miss those of real films by about 2 eV either way. Silica's is 9.9 eV against a measured 8.9 (Afanas'ev and Stesmans, 2000), and MgO's barriers on GaN are 2.3 eV for holes and 0.1 for electrons, against a measured 1.2 and 2.8 (Supardan and colleagues, 2019)."], "against_photoemission": "This very pair wasn't compared. In the check's SiO₂ on 4H-SiC, the insulator's conduction edge over the channel's valence edge is 0.13 eV above one group's measured value, and the barrier for holes is 0.88 eV above one group's measured value. Nitrogen moves the valence edge, and this design may miss by another amount.", "quench_ps": 13.8, "partly_crystallised": false, "strongest_bragg_peak_of_the_cations": 0.244, "barriers_ev": {"electrons": 0.62, "holes": 3.111}, "r2scan_gap_at_one_k_point_ev": 0.744, "largest_force_left_ev_angstrom": 0.1, "structure_from_learned_potential": {"lattice_angstrom": [[9.228, 5.328, 0.0], [-9.228, 5.328, 0.0], [0.0, 0.0, 44.102]], "sites_fractional": [["Si", 0.9959, 0.4969, 0.6216], ["Si", 0.1702, 0.8387, 0.6211], ["Si", 0.0046, 0.0066, 0.6208], ["Si", 0.1727, 0.3443, 0.6244], ["Si", 0.3395, 0.6704, 0.6211], ["Si", 0.3328, 0.17, 0.6204], ["Si", 0.4984, 0.5029, 0.6202], ["Si", 0.6696, 0.8418, 0.6228], ["Si", 0.5046, 0.0057, 0.6218], ["Si", 0.6643, 0.3431, 0.6232], ["Si", 0.8413, 0.6738, 0.6206], ["Si", 0.8356, 0.172, 0.6207], ["C", 0.1668, 0.6681, 0.609], ["C", 0.3373, 0.0036, 0.6073], ["C", 0.1684, 0.1737, 0.6074], ["C", 0.3364, 0.5053, 0.606], ["C", 0.5037, 0.8392, 0.6071], ["C", 0.4993, 0.3362, 0.6068], ["C", 0.6705, 0.6731, 0.609], ["C", 0.836, 0.0038, 0.6073], ["C", 0.6681, 0.1757, 0.608], ["C", 0.8327, 0.5033, 0.6073], ["C", 0.0046, 0.8394, 0.6065], ["C", 0.0019, 0.3356, 0.6074], ["Si", 0.1665, 0.6665, 0.565], ["Si", 0.3342, 0.0004, 0.5643], ["Si", 0.1668, 0.1685, 0.5646], ["Si", 0.3334, 0.5003, 0.5641], ["Si", 0.5008, 0.8342, 0.5644], ["Si", 0.4997, 0.3334, 0.5642], ["Si", 0.6672, 0.6683, 0.5648], ["Si", 0.8338, 0.0005, 0.5644], ["Si", 0.6668, 0.1688, 0.5648], ["Si", 0.8327, 0.4998, 0.5644], ["Si", 0.0009, 0.8344, 0.564], ["Si", 0.0006, 0.3336, 0.5647], ["C", 0.1667, 0.5, 0.5501], ["C", 0.3333, 0.8333, 0.5501], ["C", 0.1667, 1.0, 0.5501], ["C", 0.3333, 0.3333, 0.5501], ["C", 0.5, 0.6667, 0.5501], ["C", 0.5, 0.1667, 0.5501], ["C", 0.6667, 0.5, 0.5501], ["C", 0.8333, 0.8333, 0.5501], ["C", 0.6667, 1.0, 0.5501], ["C", 0.8333, 0.3333, 0.5501], ["C", 0.0, 0.6667, 0.5501], ["C", 0.0, 0.1667, 0.5501], ["Si", 0.1667, 0.5, 0.5072], ["Si", 0.3333, 0.8333, 0.5072], ["Si", 0.1667, 1.0, 0.5072], ["Si", 0.3333, 0.3333, 0.5072], ["Si", 0.5, 0.6667, 0.5072], ["Si", 0.5, 0.1667, 0.5072], ["Si", 0.6667, 0.5, 0.5072], ["Si", 0.8333, 0.8333, 0.5072], ["Si", 0.6667, 1.0, 0.5072], ["Si", 0.8333, 0.3333, 0.5072], ["Si", 0.0, 0.6667, 0.5072], ["Si", 0.0, 0.1667, 0.5072], ["C", 0.1667, 0.6667, 0.4929], ["C", 0.3333, 0.0, 0.4929], ["C", 0.1667, 0.1667, 0.4929], ["C", 0.3333, 0.5, 0.4929], ["C", 0.5, 0.8333, 0.4929], ["C", 0.5, 0.3333, 0.4929], ["C", 0.6667, 0.6667, 0.4929], ["C", 0.8333, 0.0, 0.4929], ["C", 0.6667, 0.1667, 0.4929], ["C", 0.8333, 0.5, 0.4929], ["C", 0.0, 0.8333, 0.4929], ["C", 0.0, 0.3333, 0.4929], ["Si", 0.1667, 0.6667, 0.4501], ["Si", 0.3333, 0.0, 0.4501], ["Si", 0.1667, 0.1667, 0.4501], ["Si", 0.3333, 0.5, 0.4501], ["Si", 0.5, 0.8333, 0.4501], ["Si", 0.5, 0.3333, 0.4501], ["Si", 0.6667, 0.6667, 0.4501], ["Si", 0.8333, 0.0, 0.4501], ["Si", 0.6667, 0.1667, 0.4501], ["Si", 0.8333, 0.5, 0.4501], ["Si", 0.0, 0.8333, 0.4501], ["Si", 0.0, 0.3333, 0.4501], ["C", 1.0, 0.5, 0.436], ["C", 0.1667, 0.8333, 0.436], ["C", 0.0, 0.0, 0.436], ["C", 0.1667, 0.3333, 0.436], ["C", 0.3333, 0.6667, 0.436], ["C", 0.3333, 0.1667, 0.436], ["C", 0.5, 0.5, 0.436], ["C", 0.6667, 0.8333, 0.436], ["C", 0.5, 1.0, 0.436], ["C", 0.6667, 0.3333, 0.436], ["C", 0.8333, 0.6667, 0.436], ["C", 0.8333, 0.1667, 0.436], ["Si", 1.0, 0.5, 0.393], ["Si", 0.1667, 0.8333, 0.393], ["Si", 0.0, 0.0, 0.393], ["Si", 0.1667, 0.3333, 0.393], ["Si", 0.3333, 0.6667, 0.393], ["Si", 0.3333, 0.1667, 0.393], ["Si", 0.5, 0.5, 0.393], ["Si", 0.6667, 0.8333, 0.393], ["Si", 0.5, 1.0, 0.393], ["Si", 0.6667, 0.3333, 0.393], ["Si", 0.8333, 0.6667, 0.393], ["Si", 0.8333, 0.1667, 0.393], ["C", 0.1667, 0.6667, 0.3787], ["C", 0.3333, 0.0, 0.3787], ["C", 0.1667, 0.1667, 0.3787], ["C", 0.3333, 0.5, 0.3787], ["C", 0.5, 0.8333, 0.3787], ["C", 0.5, 0.3333, 0.3787], ["C", 0.6667, 0.6667, 0.3787], ["C", 0.8333, 0.0, 0.3787], ["C", 0.6667, 0.1667, 0.3787], ["C", 0.8333, 0.5, 0.3787], ["C", 0.0, 0.8333, 0.3787], ["C", 0.0, 0.3333, 0.3787], ["H", 0.1667, 0.6667, 0.3544], ["H", 0.3333, 0.0, 0.3544], ["H", 0.1667, 0.1667, 0.3544], ["H", 0.3333, 0.5, 0.3544], ["H", 0.5, 0.8333, 0.3544], ["H", 0.5, 0.3333, 0.3544], ["H", 0.6667, 0.6667, 0.3544], ["H", 0.8333, 0.0, 0.3544], ["H", 0.6667, 0.1667, 0.3544], ["H", 0.8333, 0.5, 0.3544], ["H", 0.0, 0.8333, 0.3544], ["H", 0.0, 0.3333, 0.3544], ["Si", 0.0004, 0.5041, 0.0011], ["Si", 0.169, 0.8332, 0.003], ["Si", 0.9992, 0.0008, 0.0009], ["Si", 0.1601, 0.3338, 0.9994], ["Si", 0.3276, 0.6664, 0.0], ["Si", 0.3333, 0.1651, 0.9995], ["Si", 0.4919, 0.4946, 0.0001], ["Si", 0.6629, 0.8346, 0.998], ["Si", 0.4995, 0.002, 0.0006], ["Si", 0.6632, 0.3317, 0.0001], ["Si", 0.8385, 0.6752, 0.9981], ["Si", 0.8353, 0.1666, 0.9989], ["C", 0.1656, 0.6658, 0.0168], ["C", 0.3341, 0.0016, 0.0153], ["C", 0.1667, 0.1691, 0.0132], ["C", 0.3284, 0.4997, 0.0139], ["C", 0.4974, 0.8327, 0.0133], ["C", 0.4976, 0.3325, 0.0147], ["C", 0.6646, 0.6666, 0.0117], ["C", 0.8304, 0.9988, 0.0138], ["C", 0.6692, 0.1672, 0.014], ["C", 0.8311, 0.5032, 0.0127], ["C", 0.0014, 0.8359, 0.0151], ["C", 0.9963, 0.3341, 0.0144], ["Si", 0.1668, 0.6662, 0.0582], ["Si", 0.3338, 0.0007, 0.0576], ["Si", 0.167, 0.1673, 0.0567], ["Si", 0.3321, 0.4998, 0.0569], ["Si", 0.4996, 0.8332, 0.0567], ["Si", 0.4994, 0.333, 0.0571], ["Si", 0.6665, 0.6668, 0.0561], ["Si", 0.8322, 0.9996, 0.0568], ["Si", 0.6676, 0.1668, 0.0569], ["Si", 0.8328, 0.501, 0.0565], ["Si", 0.9999, 0.8335, 0.0575], ["Si", 0.9992, 0.3333, 0.0571], ["C", 0.1667, 0.5, 0.0712], ["C", 0.3333, 0.8333, 0.0712], ["C", 0.1667, 1.0, 0.0712], ["C", 0.3333, 0.3333, 0.0712], ["C", 0.5, 0.6667, 0.0712], ["C", 0.5, 0.1667, 0.0712], ["C", 0.6667, 0.5, 0.0712], ["C", 0.8333, 0.8333, 0.0712], ["C", 0.6667, 1.0, 0.0712], ["C", 0.8333, 0.3333, 0.0712], ["C", 0.0, 0.6667, 0.0712], ["C", 0.0, 0.1667, 0.0712], ["Si", 0.1667, 0.5, 0.1142], ["Si", 0.3333, 0.8333, 0.1142], ["Si", 0.1667, 1.0, 0.1142], ["Si", 0.3333, 0.3333, 0.1142], ["Si", 0.5, 0.6667, 0.1142], ["Si", 0.5, 0.1667, 0.1142], ["Si", 0.6667, 0.5, 0.1142], ["Si", 0.8333, 0.8333, 0.1142], ["Si", 0.6667, 1.0, 0.1142], ["Si", 0.8333, 0.3333, 0.1142], ["Si", 0.0, 0.6667, 0.1142], ["Si", 0.0, 0.1667, 0.1142], ["C", 0.1667, 0.6667, 0.1285], ["C", 0.3333, 0.0, 0.1285], ["C", 0.1667, 0.1667, 0.1285], ["C", 0.3333, 0.5, 0.1285], ["C", 0.5, 0.8333, 0.1285], ["C", 0.5, 0.3333, 0.1285], ["C", 0.6667, 0.6667, 0.1285], ["C", 0.8333, 0.0, 0.1285], ["C", 0.6667, 0.1667, 0.1285], ["C", 0.8333, 0.5, 0.1285], ["C", 0.0, 0.8333, 0.1285], ["C", 0.0, 0.3333, 0.1285], ["Si", 0.1667, 0.6667, 0.1713], ["Si", 0.3333, 0.0, 0.1713], ["Si", 0.1667, 0.1667, 0.1713], ["Si", 0.3333, 0.5, 0.1713], ["Si", 0.5, 0.8333, 0.1713], ["Si", 0.5, 0.3333, 0.1713], ["Si", 0.6667, 0.6667, 0.1713], ["Si", 0.8333, 0.0, 0.1713], ["Si", 0.6667, 0.1667, 0.1713], ["Si", 0.8333, 0.5, 0.1713], ["Si", 0.0, 0.8333, 0.1713], ["Si", 0.0, 0.3333, 0.1713], ["C", 1.0, 0.5, 0.1854], ["C", 0.1667, 0.8333, 0.1854], ["C", 0.0, 0.0, 0.1854], ["C", 0.1667, 0.3333, 0.1854], ["C", 0.3333, 0.6667, 0.1854], ["C", 0.3333, 0.1667, 0.1854], ["C", 0.5, 0.5, 0.1854], ["C", 0.6667, 0.8333, 0.1854], ["C", 0.5, 1.0, 0.1854], ["C", 0.6667, 0.3333, 0.1854], ["C", 0.8333, 0.6667, 0.1854], ["C", 0.8333, 0.1667, 0.1854], ["Si", 1.0, 0.5, 0.2284], ["Si", 0.1667, 0.8333, 0.2284], ["Si", 0.0, 0.0, 0.2284], ["Si", 0.1667, 0.3333, 0.2284], ["Si", 0.3333, 0.6667, 0.2284], ["Si", 0.3333, 0.1667, 0.2284], ["Si", 0.5, 0.5, 0.2284], ["Si", 0.6667, 0.8333, 0.2284], ["Si", 0.5, 1.0, 0.2284], ["Si", 0.6667, 0.3333, 0.2284], ["Si", 0.8333, 0.6667, 0.2284], ["Si", 0.8333, 0.1667, 0.2284], ["C", 0.1667, 0.6667, 0.2427], ["C", 0.3333, 0.0, 0.2427], ["C", 0.1667, 0.1667, 0.2427], ["C", 0.3333, 0.5, 0.2427], ["C", 0.5, 0.8333, 0.2427], ["C", 0.5, 0.3333, 0.2427], ["C", 0.6667, 0.6667, 0.2427], ["C", 0.8333, 0.0, 0.2427], ["C", 0.6667, 0.1667, 0.2427], ["C", 0.8333, 0.5, 0.2427], ["C", 0.0, 0.8333, 0.2427], ["C", 0.0, 0.3333, 0.2427], ["H", 0.1667, 0.6667, 0.2669], ["H", 0.3333, 0.0, 0.2669], ["H", 0.1667, 0.1667, 0.2669], ["H", 0.3333, 0.5, 0.2669], ["H", 0.5, 0.8333, 0.2669], ["H", 0.5, 0.3333, 0.2669], ["H", 0.6667, 0.6667, 0.2669], ["H", 0.8333, 0.0, 0.2669], ["H", 0.6667, 0.1667, 0.2669], ["H", 0.8333, 0.5, 0.2669], ["H", 0.0, 0.8333, 0.2669], ["H", 0.0, 0.3333, 0.2669], ["O", 0.0212, 0.5283, 0.9642], ["Si", 0.594, 0.225, 0.7752], ["Si", 0.2295, 0.7072, 0.7713], ["O", 0.1344, 0.3274, 0.9625], ["Ti", 0.3683, 0.3086, 0.8327], ["O", 0.2778, 0.0819, 0.7216], ["Si", 0.9981, 0.2518, 0.9387], ["N", 0.732, 0.2805, 0.7498], ["O", 0.6814, 0.5855, 0.7009], ["O", 0.8224, 0.5795, 0.8271], ["O", 0.2859, 0.4397, 0.9127], ["O", 0.3863, 0.5509, 0.7082], ["O", 0.95, 0.3438, 0.916], ["Si", 0.675, 0.0177, 0.673], ["Ti", 0.4981, 0.158, 0.9416], ["O", 0.6817, 0.3352, 0.8033], ["O", 0.6489, 0.3664, 0.6608], ["O", 0.4818, 0.3582, 0.914], ["Si", 0.9466, 0.8646, 0.9402], ["O", 0.2558, 0.8232, 0.7435], ["O", 0.9705, 0.7406, 0.8784], ["Ti", 0.8751, 0.6867, 0.6977], ["N", 0.0079, 0.0688, 0.7992], ["Si", 0.6199, 0.4002, 0.8929], ["O", 0.2781, 0.2758, 0.8684], ["N", 0.1857, 0.3713, 0.6614], ["O", 0.8799, 0.1385, 0.7561], ["O", 0.8714, 0.6856, 0.6575], ["O", 0.7351, 0.7424, 0.7964], ["Si", 0.1334, 0.8196, 0.895], ["O", 0.0491, 0.8615, 0.7138], ["O", 0.7345, 0.1215, 0.8846], ["Si", 0.1778, 0.3182, 0.8888], ["O", 0.7572, 0.77, 0.8532], ["N", 0.817, 0.842, 0.9136], ["O", 0.1475, 0.9633, 0.7708], ["O", 0.1756, 0.8616, 0.6586], ["O", 0.7096, 0.5684, 0.8884], ["O", 0.0577, 0.1899, 0.9108], ["Si", 0.9951, 0.4662, 0.6932], ["O", 0.3209, 0.1547, 0.6578], ["N", 0.0431, 0.6354, 0.7806], ["Si", 0.8013, 0.1911, 0.7302], ["O", 0.3502, 0.7954, 0.7984], ["O", 0.2553, 0.5756, 0.7601], ["O", 0.1748, 0.8157, 0.9666], ["O", 0.5431, 0.5086, 0.8273], ["O", 0.7116, 0.3365, 0.9084], ["O", 0.5099, 0.5892, 0.7595], ["Si", 0.1229, 0.0003, 0.8051], ["O", 0.545, 0.6375, 0.9187], ["Ti", 0.1021, 0.2673, 0.7851], ["Ti", 0.1717, 0.0087, 0.6779], ["Si", 0.1807, 0.9213, 0.7388], ["O", 0.8652, 0.713, 0.9614], ["Ti", 0.8689, 0.5005, 0.7538], ["O", 0.8159, 0.1549, 0.6576], ["O", 0.0908, 0.9021, 0.9218], ["O", 0.0493, 0.8408, 0.8213], ["O", 0.018, 0.3589, 0.8069], ["O", 0.1645, 0.5615, 0.6993], ["O", 0.4659, 0.3337, 0.7075], ["O", 0.4563, 0.4685, 0.9641], ["Si", 0.0282, 0.4294, 0.8404], ["O", 0.6524, 0.9393, 0.7983], ["O", 0.3039, 0.6641, 0.9627], ["O", 0.5108, 0.0681, 0.7908], ["Si", 0.0146, 0.6768, 0.8169], ["Si", 0.5715, 0.4398, 0.6815], ["Ti", 0.8163, 0.9703, 0.7791], ["Si", 0.5598, 0.9989, 0.8839], ["Si", 0.3634, 0.2539, 0.7362], ["O", 0.6433, 0.3115, 0.9637], ["O", 0.2566, 0.3505, 0.8103], ["Si", 0.6452, 0.8079, 0.9244], ["O", 0.345, 0.1549, 0.9626], ["N", 0.8578, 0.3701, 0.8557], ["Si", 0.276, 0.5268, 0.6798], ["O", 0.8566, 0.167, 0.9613], ["O", 0.9625, 0.474, 0.6579], ["O", 0.657, 0.8422, 0.9608], ["O", 0.7567, 0.5797, 0.7578], ["O", 0.4968, 0.495, 0.6572], ["N", 0.9224, 0.5518, 0.7139], ["O", 0.259, 0.9022, 0.8726], ["Si", 0.3488, 0.5098, 0.7434], ["O", 0.6753, 0.8721, 0.6602], ["O", 0.3583, 0.671, 0.6577], ["Si", 0.6987, 0.6486, 0.8272], ["Si", 0.8201, 0.2912, 0.8918], ["O", 0.1137, 0.3878, 0.8647], ["Si", 0.7353, 0.3948, 0.8366], ["Si", 0.8225, 0.7404, 0.8844], ["O", 0.2778, 0.119, 0.8193], ["Si", 0.4364, 0.4759, 0.9283], ["O", 0.5653, 0.8727, 0.9038], ["O", 0.5874, 0.3333, 0.8576], ["O", 0.0862, 0.6042, 0.8378], ["O", 0.502, 0.0165, 0.9637], ["O", 0.0212, 0.0046, 0.6585], ["O", 0.1446, 0.6887, 0.9144], ["Si", 0.1622, 0.6728, 0.9498], ["O", 0.5276, 0.009, 0.6592], ["O", 0.6909, 0.0511, 0.7094], ["N", 0.2566, 0.3231, 0.7488], ["O", 0.4861, 0.0731, 0.904], ["Si", 0.6817, 0.679, 0.7614], ["O", 0.5209, 0.9601, 0.8472], ["O", 0.9305, 0.3086, 0.7093], ["Si", 0.5039, 0.9357, 0.8106], ["O", 0.4662, 0.2548, 0.7638], ["O", 0.7693, 0.8387, 0.7461], ["O", 0.9914, 0.9972, 0.9639]]}, "structure_after_r2scan": {"lattice_angstrom": [[9.228, 5.328, 0.0], [-9.228, 5.328, 0.0], [0.0, 0.0, 44.102]], "sites_fractional": [["Si", 0.9952, 0.4942, 0.6216], ["Si", 0.1696, 0.8359, 0.6208], ["Si", 0.0037, 0.0039, 0.6207], ["Si", 0.1713, 0.3411, 0.6241], ["Si", 0.3387, 0.6675, 0.6213], ["Si", 0.332, 0.1674, 0.6203], ["Si", 0.4981, 0.5, 0.6203], ["Si", 0.6687, 0.8387, 0.6224], ["Si", 0.5039, 0.0029, 0.6216], ["Si", 0.6637, 0.3397, 0.6229], ["Si", 0.8402, 0.6709, 0.6204], ["Si", 0.8348, 0.1694, 0.6206], ["C", 0.1663, 0.6654, 0.6091], ["C", 0.3369, 0.0014, 0.6073], ["C", 0.1677, 0.171, 0.6074], ["C", 0.336, 0.5028, 0.6061], ["C", 0.5023, 0.8363, 0.6071], ["C", 0.4987, 0.3338, 0.6068], ["C", 0.6696, 0.6703, 0.609], ["C", 0.8356, 0.0016, 0.6073], ["C", 0.6676, 0.1731, 0.608], ["C", 0.8324, 0.501, 0.6073], ["C", 0.0037, 0.8369, 0.6065], ["C", 0.001, 0.3333, 0.6073], ["Si", 0.1664, 0.666, 0.565], ["Si", 0.3343, 0.0001, 0.5643], ["Si", 0.1666, 0.1681, 0.5646], ["Si", 0.3334, 0.4999, 0.5642], ["Si", 0.5005, 0.8336, 0.5644], ["Si", 0.4995, 0.3329, 0.5642], ["Si", 0.667, 0.6678, 0.5648], ["Si", 0.834, 0.0002, 0.5644], ["Si", 0.6667, 0.1685, 0.5647], ["Si", 0.8327, 0.4994, 0.5644], ["Si", 0.0007, 0.834, 0.564], ["Si", 0.0004, 0.333, 0.5646], ["C", 0.1667, 0.5, 0.5501], ["C", 0.3333, 0.8333, 0.5501], ["C", 0.1667, 1.0, 0.5501], ["C", 0.3333, 0.3333, 0.5501], ["C", 0.5, 0.6667, 0.5501], ["C", 0.5, 0.1667, 0.5501], ["C", 0.6667, 0.5, 0.5501], ["C", 0.8333, 0.8333, 0.5501], ["C", 0.6667, 1.0, 0.5501], ["C", 0.8333, 0.3333, 0.5501], ["C", 0.0, 0.6667, 0.5501], ["C", 0.0, 0.1667, 0.5501], ["Si", 0.1667, 0.5, 0.5072], ["Si", 0.3333, 0.8333, 0.5072], ["Si", 0.1667, 1.0, 0.5072], ["Si", 0.3333, 0.3333, 0.5072], ["Si", 0.5, 0.6667, 0.5072], ["Si", 0.5, 0.1667, 0.5072], ["Si", 0.6667, 0.5, 0.5072], ["Si", 0.8333, 0.8333, 0.5072], ["Si", 0.6667, 1.0, 0.5072], ["Si", 0.8333, 0.3333, 0.5072], ["Si", 0.0, 0.6667, 0.5072], ["Si", 0.0, 0.1667, 0.5072], ["C", 0.1667, 0.6667, 0.4929], ["C", 0.3333, 0.0, 0.4929], ["C", 0.1667, 0.1667, 0.4929], ["C", 0.3333, 0.5, 0.4929], ["C", 0.5, 0.8333, 0.4929], ["C", 0.5, 0.3333, 0.4929], ["C", 0.6667, 0.6667, 0.4929], ["C", 0.8333, 0.0, 0.4929], ["C", 0.6667, 0.1667, 0.4929], ["C", 0.8333, 0.5, 0.4929], ["C", 0.0, 0.8333, 0.4929], ["C", 0.0, 0.3333, 0.4929], ["Si", 0.1667, 0.6667, 0.4501], ["Si", 0.3333, 0.0, 0.4501], ["Si", 0.1667, 0.1667, 0.4501], ["Si", 0.3333, 0.5, 0.4501], ["Si", 0.5, 0.8333, 0.4501], ["Si", 0.5, 0.3333, 0.4501], ["Si", 0.6667, 0.6667, 0.4501], ["Si", 0.8333, 0.0, 0.4501], ["Si", 0.6667, 0.1667, 0.4501], ["Si", 0.8333, 0.5, 0.4501], ["Si", 0.0, 0.8333, 0.4501], ["Si", 0.0, 0.3333, 0.4501], ["C", 1.0, 0.5, 0.436], ["C", 0.1667, 0.8333, 0.436], ["C", 0.0, 0.0, 0.436], ["C", 0.1667, 0.3333, 0.436], ["C", 0.3333, 0.6667, 0.436], ["C", 0.3333, 0.1667, 0.436], ["C", 0.5, 0.5, 0.436], ["C", 0.6667, 0.8333, 0.436], ["C", 0.5, 1.0, 0.436], ["C", 0.6667, 0.3333, 0.436], ["C", 0.8333, 0.6667, 0.436], ["C", 0.8333, 0.1667, 0.436], ["Si", 1.0, 0.5, 0.393], ["Si", 0.1667, 0.8333, 0.393], ["Si", 0.0, 0.0, 0.393], ["Si", 0.1667, 0.3333, 0.393], ["Si", 0.3333, 0.6667, 0.393], ["Si", 0.3333, 0.1667, 0.393], ["Si", 0.5, 0.5, 0.393], ["Si", 0.6667, 0.8333, 0.393], ["Si", 0.5, 1.0, 0.393], ["Si", 0.6667, 0.3333, 0.393], ["Si", 0.8333, 0.6667, 0.393], ["Si", 0.8333, 0.1667, 0.393], ["C", 0.1667, 0.6667, 0.3787], ["C", 0.3333, 0.0, 0.3787], ["C", 0.1667, 0.1667, 0.3787], ["C", 0.3333, 0.5, 0.3787], ["C", 0.5, 0.8333, 0.3787], ["C", 0.5, 0.3333, 0.3787], ["C", 0.6667, 0.6667, 0.3787], ["C", 0.8333, 0.0, 0.3787], ["C", 0.6667, 0.1667, 0.3787], ["C", 0.8333, 0.5, 0.3787], ["C", 0.0, 0.8333, 0.3787], ["C", 0.0, 0.3333, 0.3787], ["H", 0.1667, 0.6667, 0.3544], ["H", 0.3333, 0.0, 0.3544], ["H", 0.1667, 0.1667, 0.3544], ["H", 0.3333, 0.5, 0.3544], ["H", 0.5, 0.8333, 0.3544], ["H", 0.5, 0.3333, 0.3544], ["H", 0.6667, 0.6667, 0.3544], ["H", 0.8333, 0.0, 0.3544], ["H", 0.6667, 0.1667, 0.3544], ["H", 0.8333, 0.5, 0.3544], ["H", 0.0, 0.8333, 0.3544], ["H", 0.0, 0.3333, 0.3544], ["Si", 0.0, 0.5014, 0.0009], ["Si", 0.168, 0.8305, 0.0028], ["Si", 0.9979, 0.9972, 0.0005], ["Si", 0.1599, 0.3312, 0.9994], ["Si", 0.3278, 0.6642, 0.0002], ["Si", 0.3321, 0.162, 0.9996], ["Si", 0.4912, 0.4918, 0.0001], ["Si", 0.6621, 0.8311, 0.998], ["Si", 0.4986, 0.9987, 0.0008], ["Si", 0.6619, 0.3283, 0.9998], ["Si", 0.8375, 0.6717, 0.9982], ["Si", 0.8348, 0.1642, 0.999], ["C", 0.1651, 0.6637, 0.0166], ["C", 0.333, 0.9988, 0.0153], ["C", 0.1654, 0.166, 0.013], ["C", 0.3283, 0.4975, 0.0137], ["C", 0.4975, 0.8304, 0.0133], ["C", 0.4971, 0.3302, 0.0145], ["C", 0.6637, 0.6636, 0.0116], ["C", 0.8298, 0.9961, 0.0135], ["C", 0.6685, 0.1647, 0.0138], ["C", 0.8304, 0.4999, 0.0123], ["C", 0.0008, 0.8335, 0.0149], ["C", 0.9962, 0.332, 0.0143], ["Si", 0.1666, 0.6659, 0.0581], ["Si", 0.3335, 0.0001, 0.0575], ["Si", 0.1668, 0.1667, 0.0566], ["Si", 0.3318, 0.4994, 0.0568], ["Si", 0.4996, 0.8327, 0.0567], ["Si", 0.4994, 0.3325, 0.057], ["Si", 0.6663, 0.6661, 0.056], ["Si", 0.8321, 0.9991, 0.0566], ["Si", 0.6676, 0.1664, 0.0568], ["Si", 0.8325, 0.5002, 0.0563], ["Si", 0.9999, 0.8332, 0.0573], ["Si", 0.9991, 0.3331, 0.057], ["C", 0.1667, 0.5, 0.0712], ["C", 0.3333, 0.8333, 0.0712], ["C", 0.1667, 1.0, 0.0712], ["C", 0.3333, 0.3333, 0.0712], ["C", 0.5, 0.6667, 0.0712], ["C", 0.5, 0.1667, 0.0712], ["C", 0.6667, 0.5, 0.0712], ["C", 0.8333, 0.8333, 0.0712], ["C", 0.6667, 1.0, 0.0712], ["C", 0.8333, 0.3333, 0.0712], ["C", 0.0, 0.6667, 0.0712], ["C", 0.0, 0.1667, 0.0712], ["Si", 0.1667, 0.5, 0.1142], ["Si", 0.3333, 0.8333, 0.1142], ["Si", 0.1667, 1.0, 0.1142], ["Si", 0.3333, 0.3333, 0.1142], ["Si", 0.5, 0.6667, 0.1142], ["Si", 0.5, 0.1667, 0.1142], ["Si", 0.6667, 0.5, 0.1142], ["Si", 0.8333, 0.8333, 0.1142], ["Si", 0.6667, 1.0, 0.1142], ["Si", 0.8333, 0.3333, 0.1142], ["Si", 0.0, 0.6667, 0.1142], ["Si", 0.0, 0.1667, 0.1142], ["C", 0.1667, 0.6667, 0.1285], ["C", 0.3333, 0.0, 0.1285], ["C", 0.1667, 0.1667, 0.1285], ["C", 0.3333, 0.5, 0.1285], ["C", 0.5, 0.8333, 0.1285], ["C", 0.5, 0.3333, 0.1285], ["C", 0.6667, 0.6667, 0.1285], ["C", 0.8333, 0.0, 0.1285], ["C", 0.6667, 0.1667, 0.1285], ["C", 0.8333, 0.5, 0.1285], ["C", 0.0, 0.8333, 0.1285], ["C", 0.0, 0.3333, 0.1285], ["Si", 0.1667, 0.6667, 0.1713], ["Si", 0.3333, 0.0, 0.1713], ["Si", 0.1667, 0.1667, 0.1713], ["Si", 0.3333, 0.5, 0.1713], ["Si", 0.5, 0.8333, 0.1713], ["Si", 0.5, 0.3333, 0.1713], ["Si", 0.6667, 0.6667, 0.1713], ["Si", 0.8333, 0.0, 0.1713], ["Si", 0.6667, 0.1667, 0.1713], ["Si", 0.8333, 0.5, 0.1713], ["Si", 0.0, 0.8333, 0.1713], ["Si", 0.0, 0.3333, 0.1713], ["C", 1.0, 0.5, 0.1854], ["C", 0.1667, 0.8333, 0.1854], ["C", 0.0, 0.0, 0.1854], ["C", 0.1667, 0.3333, 0.1854], ["C", 0.3333, 0.6667, 0.1854], ["C", 0.3333, 0.1667, 0.1854], ["C", 0.5, 0.5, 0.1854], ["C", 0.6667, 0.8333, 0.1854], ["C", 0.5, 1.0, 0.1854], ["C", 0.6667, 0.3333, 0.1854], ["C", 0.8333, 0.6667, 0.1854], ["C", 0.8333, 0.1667, 0.1854], ["Si", 1.0, 0.5, 0.2284], ["Si", 0.1667, 0.8333, 0.2284], ["Si", 0.0, 0.0, 0.2284], ["Si", 0.1667, 0.3333, 0.2284], ["Si", 0.3333, 0.6667, 0.2284], ["Si", 0.3333, 0.1667, 0.2284], ["Si", 0.5, 0.5, 0.2284], ["Si", 0.6667, 0.8333, 0.2284], ["Si", 0.5, 1.0, 0.2284], ["Si", 0.6667, 0.3333, 0.2284], ["Si", 0.8333, 0.6667, 0.2284], ["Si", 0.8333, 0.1667, 0.2284], ["C", 0.1667, 0.6667, 0.2427], ["C", 0.3333, 0.0, 0.2427], ["C", 0.1667, 0.1667, 0.2427], ["C", 0.3333, 0.5, 0.2427], ["C", 0.5, 0.8333, 0.2427], ["C", 0.5, 0.3333, 0.2427], ["C", 0.6667, 0.6667, 0.2427], ["C", 0.8333, 0.0, 0.2427], ["C", 0.6667, 0.1667, 0.2427], ["C", 0.8333, 0.5, 0.2427], ["C", 0.0, 0.8333, 0.2427], ["C", 0.0, 0.3333, 0.2427], ["H", 0.1667, 0.6667, 0.2669], ["H", 0.3333, 0.0, 0.2669], ["H", 0.1667, 0.1667, 0.2669], ["H", 0.3333, 0.5, 0.2669], ["H", 0.5, 0.8333, 0.2669], ["H", 0.5, 0.3333, 0.2669], ["H", 0.6667, 0.6667, 0.2669], ["H", 0.8333, 0.0, 0.2669], ["H", 0.6667, 0.1667, 0.2669], ["H", 0.8333, 0.5, 0.2669], ["H", 0.0, 0.8333, 0.2669], ["H", 0.0, 0.3333, 0.2669], ["O", 0.0222, 0.5243, 0.964], ["Si", 0.5936, 0.2096, 0.7752], ["Si", 0.2288, 0.6932, 0.7711], ["O", 0.1351, 0.3244, 0.9624], ["Ti", 0.3673, 0.2893, 0.8336], ["O", 0.2765, 0.0689, 0.7212], ["Si", 0.9986, 0.2461, 0.939], ["N", 0.7338, 0.2667, 0.7503], ["O", 0.6801, 0.576, 0.7014], ["O", 0.8207, 0.5624, 0.8268], ["O", 0.2868, 0.4272, 0.9118], ["O", 0.3816, 0.5374, 0.7082], ["O", 0.9539, 0.3372, 0.9153], ["Si", 0.6735, 0.012, 0.6726], ["Ti", 0.493, 0.1485, 0.942], ["O", 0.6762, 0.3191, 0.8035], ["O", 0.6479, 0.3607, 0.6606], ["O", 0.4826, 0.3477, 0.9144], ["Si", 0.9453, 0.8562, 0.94], ["O", 0.2563, 0.8093, 0.7431], ["O", 0.9663, 0.7242, 0.8787], ["Ti", 0.8737, 0.6776, 0.6973], ["N", 0.0087, 0.0529, 0.7985], ["Si", 0.6194, 0.3879, 0.893], ["O", 0.2745, 0.2552, 0.869], ["N", 0.1823, 0.3652, 0.6613], ["O", 0.8766, 0.1184, 0.7553], ["O", 0.8695, 0.6799, 0.6575], ["O", 0.7316, 0.7219, 0.7963], ["Si", 0.1309, 0.8089, 0.8946], ["O", 0.0478, 0.848, 0.7139], ["O", 0.7355, 0.1097, 0.8855], ["Si", 0.1761, 0.3026, 0.8889], ["O", 0.7571, 0.7563, 0.8526], ["N", 0.8144, 0.831, 0.9133], ["O", 0.1507, 0.9487, 0.7708], ["O", 0.175, 0.8576, 0.6583], ["O", 0.7047, 0.5554, 0.8875], ["O", 0.0557, 0.1788, 0.9114], ["Si", 0.9946, 0.4561, 0.6929], ["O", 0.319, 0.1499, 0.6577], ["N", 0.0427, 0.6196, 0.7802], ["Si", 0.8027, 0.1786, 0.7302], ["O", 0.3492, 0.781, 0.7984], ["O", 0.2548, 0.5613, 0.7602], ["O", 0.1742, 0.8117, 0.9664], ["O", 0.5413, 0.4905, 0.8279], ["O", 0.718, 0.3321, 0.9081], ["O", 0.5083, 0.5727, 0.7592], ["Si", 0.1227, 0.9827, 0.8051], ["O", 0.5436, 0.6271, 0.9182], ["Ti", 0.1059, 0.2521, 0.7855], ["Ti", 0.1714, 0.0038, 0.6776], ["Si", 0.1805, 0.907, 0.7385], ["O", 0.8644, 0.7061, 0.9613], ["Ti", 0.8688, 0.4848, 0.7533], ["O", 0.8143, 0.1505, 0.6576], ["O", 0.0881, 0.8931, 0.921], ["O", 0.0457, 0.8224, 0.8207], ["O", 0.0163, 0.3401, 0.8064], ["O", 0.1629, 0.555, 0.6994], ["O", 0.4653, 0.323, 0.7072], ["O", 0.4542, 0.462, 0.964], ["Si", 0.0263, 0.4113, 0.8398], ["O", 0.6502, 0.9196, 0.7983], ["O", 0.3054, 0.6615, 0.9628], ["O", 0.5123, 0.0516, 0.7901], ["Si", 0.013, 0.6591, 0.8166], ["Si", 0.5697, 0.4318, 0.6814], ["Ti", 0.8149, 0.9538, 0.7787], ["Si", 0.5598, 0.9895, 0.8841], ["Si", 0.3638, 0.2402, 0.7359], ["O", 0.6392, 0.3032, 0.9633], ["O", 0.2572, 0.3342, 0.8112], ["Si", 0.6432, 0.7975, 0.9245], ["O", 0.342, 0.1487, 0.9626], ["N", 0.8558, 0.3522, 0.855], ["Si", 0.274, 0.5199, 0.6797], ["O", 0.8567, 0.1642, 0.9613], ["O", 0.9603, 0.4659, 0.6579], ["O", 0.6548, 0.8339, 0.9606], ["O", 0.7526, 0.5583, 0.758], ["O", 0.4959, 0.4895, 0.6574], ["N", 0.9171, 0.5391, 0.7134], ["O", 0.2531, 0.8903, 0.8715], ["Si", 0.3469, 0.495, 0.7434], ["O", 0.6741, 0.8672, 0.6599], ["O", 0.3571, 0.665, 0.6579], ["Si", 0.6968, 0.6308, 0.8274], ["Si", 0.8212, 0.2805, 0.8917], ["O", 0.1128, 0.3695, 0.8639], ["Si", 0.7321, 0.3776, 0.8366], ["Si", 0.8198, 0.7277, 0.8843], ["O", 0.2774, 0.1013, 0.8196], ["Si", 0.4364, 0.4658, 0.9283], ["O", 0.5625, 0.8612, 0.9037], ["O", 0.5858, 0.3162, 0.8581], ["O", 0.0843, 0.5859, 0.8374], ["O", 0.4994, 0.009, 0.9638], ["O", 0.0205, 0.0001, 0.6585], ["O", 0.148, 0.6835, 0.9145], ["Si", 0.1635, 0.669, 0.9499], ["O", 0.5269, 0.0055, 0.6591], ["O", 0.6906, 0.0417, 0.7091], ["N", 0.257, 0.3084, 0.7491], ["O", 0.4883, 0.0676, 0.9037], ["Si", 0.6798, 0.6599, 0.7614], ["O", 0.5225, 0.9496, 0.8472], ["O", 0.9334, 0.3008, 0.7101], ["Si", 0.5035, 0.9205, 0.8107], ["O", 0.4653, 0.2371, 0.7631], ["O", 0.77, 0.8202, 0.7463], ["O", 0.9894, 0.9899, 0.9633]]}, "definitions": "The barrier for holes is the channel's valence edge less the insulator's, and that for electrons is the insulator's conduction edge less the channel's. By our own rule, the glass's valence edge passes over one filled level for every 20 anions, which in oxides usually puts it 0.2 to 0.7 eV under the highest, and with nitrogen can put it further. Its conduction edge passes over up to as many empty levels that are spread over fewer than ten atoms.", "run_times": ["r²SCAN and HSE06 on the channel's crystal (8 atoms): 8 s on 16 vCPUs (Intel Xeon).", "melt, quench and vibrations of the glass with PET-MAD, 6 runs (116 atoms): 2,561 to 2,648 s each on 4 vCPUs (AMD EPYC).", "r²SCAN relaxation of the glass in the DFT code, 6 runs (116 atoms): 139 to 370 s each on 16 vCPUs (Intel Xeon).", "levels of the glass in the DFT code, once with HSE06 and twice with dielectric-dependent PBE0, 6 runs (116 atoms): 276 to 743 s each on 16 vCPUs (Intel Xeon).", "melt and quench of the insulator on the channel with PET-MAD, 10 runs (281 atoms): 1,237 to 2,406 s each on 16 vCPUs (AMD EPYC).", "r²SCAN relaxation of the stack in the DFT code, 10 runs (377 atoms): 210 to 534 s each on 16 vCPUs (Intel Xeon)."]}